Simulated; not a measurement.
{"formula": "TiV2Re3", "space_group": "P4/mmm", "property": "orbital make-up of the electronic states", "method": {"name": "r²SCAN, with Löwdin's projections of the states", "program": "our DFT code", "known_error": "In our tests on 61 crystals, our DFT code and VASP agreed within 0.05 eV on a centre and 1 point on a share nine times in ten, but another choice of orbitals often changes a share by 10 to 60% of itself, and typically moves a centre by 0.1 eV, or by 0.3 for an early metal's d and 0.7 for a metal's p."}, "notes": ["Our DFT code projects the states on free atoms' orbitals, made orthogonal by Löwdin's method, and our own script averages over energy, so counts and shares are approximate.", "A shell's centre is the mean energy of the middle 80% of its filled states, over all its element's atoms, and its marks are the means around their 10% and 90% points. Its count includes its share of the bonds, so a formally empty shell has one too.", "Energies are from the Fermi level, and states are counted down to −12 eV, or −17 for Ti 3d and V 3d. A shell may have gaps between its marks, so its centre is a mean and needn't be a level. Weight in a distant band can pull a mark far out, and the centre too.", "Densities of states are of both spins, and are converged to about 5%, except beside narrow peaks and in dips. Those at the Fermi level are averaged over about 0.1 eV, so beside a steep edge they take in its tail.", "The rest of the states lies in shells that aren't named, such as most elements' outer s, or in no orbital, as between the atoms. Most metals' empty p shells aren't projected on, so their neighbours' counts and shares take in part of that weight.", "These states are calculated without spin–orbit coupling, which would split Re 5d."], "values": {"filled_shells": {"Ti 3d": {"electrons_per_atom": 2.9, "centre_eV": -2.14, "lower_mark_eV": -4.4, "upper_mark_eV": -0.7}, "V 3d": {"electrons_per_atom": 3.9, "centre_eV": -2.42, "lower_mark_eV": -4.6, "upper_mark_eV": -0.9}, "Re 5d": {"electrons_per_atom": 6.0, "centre_eV": -2.76, "lower_mark_eV": -4.7, "upper_mark_eV": -1.0}}, "states_at_the_fermi_level_per_eV_per_atom": 0.48, "mean_states_per_eV_per_atom_in_ranges_from_the_fermi_level": {"−1.5 to 0 eV": 0.93, "−0.3 to 0 eV": 0.43, "0 to 0.3 eV": 0.5, "0 to 1.5 eV": 0.69}, "shares_at_the_fermi_level_percent": {"Re 5d": 54, "V 3d": 20, "Ti 3d": 10, "the rest": 16}, "states_at_the_fermi_level_per_eV_per_atom_of_its_element": {"Ti 3d": 0.29, "V 3d": 0.28, "Re 5d": 0.51}}, "structure": {"cell": {"a": 3.044, "c": 9.18}, "sites": [["Ti", "1a", 0, 0, 0], ["V", "2g", 0, 0, 0.335], ["Re", "1d", 0.5, 0.5, 0.5], ["Re", "2h", 0.5, 0.5, 0.1746]], "relaxed_in": "r²SCAN", "starting_structure": "a calculated one from the Open Quantum Materials Database"}, "ground_state": {"method": "r²SCAN", "program": "our DFT code", "energy_above_hull_meV_per_atom": 0, "magnetic_order": "none"}, "notes_on_the_results": {"notes": ["Within 1.5 eV of the Fermi level the density of states, per eV and atom and averaged over about 0.1 eV, is highest (1.60) at the lower end of that range. Within 1.5 eV of the Fermi level it is lowest (0.26) at +0.45 eV."]}, "run_times": {"this_property": ["Our DFT code, r²SCAN single point with density of states (6 atoms, 576 k-points, 3,388-point k-mesh for the density of states): 38 s on 4 vCPUs (Intel Xeon)."]}}